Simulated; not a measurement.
{"series": "Guests put into the same voids of amorphous Ni₅₀Ta₅₀, in which only the guest changes", "guest": "Zn", "host": "amorphous Ni₅₀Ta₅₀", "what": "One extra Zn atom, put in turn into each cell's roomiest void and the roomiest that lies 4.5 Å or more from that, and the lowest way that was found out of the place in which it comes to rest. That can be the site of a host atom, which it has pushed away. These are single hops, often uphill or with neighbours moving too, and not a path across the film.", "method": "Plane-wave PAW DFT in our DFT code, in neutral cells at the host's own lattice, with a Gaussian smearing of 0.1 eV and no vibrational terms. r²SCAN relaxed the atoms to about 0.025 eV/Å, and ran climbing-image elastic bands to 0.06, at the one k-point (¼, ¼, ¼) and without the program's default test that a top has only one unstable direction. Its energies are single points with a search for lower electronic states, on a shifted 2×2×2 mesh, with a smooth cutoff centred on 510 eV, and are extrapolated to no smearing. PBEsol and RPBE have the same structures, scaled to the host's volume in that functional, with no relaxation or search of their own, so a very low barrier can come out negative. They start from r²SCAN's state, or for a foreign guest from V to Ni afresh, with a moment on it.", "search": "The learned potential PET-MAD-S 1.6 let the guest fall, up to six times, to any lower state that it found within 2 Å or behind a barrier under 0.3 eV. It then pulled it in up to 16 directions until it rested in a well 2 Å or more away, and relaxed up to six of those paths. r²SCAN ran up to four of the lowest. From r²SCAN's start, another learned potential then made bands to up to 32 points around the guest, and r²SCAN ran up to three of the lowest. Where r²SCAN met a lower start, both searches proposed again from there, for up to six rounds in all. r²SCAN's lowest band from the last start that moves the guest 1.8 Å or more is given, with any that ends in a well preferred. In 1 of the voids a like guest's result pointed to a much lower path or site, so its path, or its whole structure with this guest in its place, was tried too, with more rounds from any lower start. ", "definitions": "The solution energy is the cell's with the guest, less the host's and that of an atom of the guest's element. Where the host relaxed to a lower state once the guest was taken out, that state is the reference (host_settled_by_eV). The barrier is the path's top over its start, and the top over the element is the sum of those two. Any settling of the glass along the path counts in its top and end. An element's reference is its crystal, relaxed in each functional: hexagonal close-packed Zn. A rate is (kT/h) exp(−barrier/kT), with that prefactor assumed, for a guest that is already at the start. It ignores the hop back, and so is no rate of diffusion. Neighbours lie within 0.45 Å of the sum of the two covalent radii. Charges and volumes are Bader's, and are null where the program warned of unstable basins at or beside the guest, and for Be, whose charges proved erratic. Moments are Hirshfeld's, and in a host that is otherwise no magnet a small one on the cell alone may be an artefact. atoms_near lists those within 3.6 Å of the guest, by their x, y and z from it in Å. band is at the one k-point, and gives each image's distance of the guest from its start in Å, and its energy in eV. Of the other bands, an unfinished one was usually stopped as too high, so its top is no saddle, and one to no well ends under 0.05 eV below its top. band's_warnings are the program's own codes. estimated_change_at_a_relaxed_volume_eV comes from the pressures and the bulk modulus, and isn't included in any value.", "lab_check": "This missed its check. In 16 scored cases in glasses of metals alone, the main method's mean barrier was on average 48% from the measured activation energy of diffusion (Hahn et al., 1987; Dörner and Mehrer, 1991; Sharma et al., 1994; Faupel et al., 2003; Rigoni et al., 2024), and too low in all, where our mark was 20%. So these single hops' barriers and rates shouldn't be taken for those of long-range diffusion. Changes between guests in one glass were off by a mean of 0.18 eV, or 65% of their measured size, and 8 of the 8 over 0.3 eV had the right sign. Ag's mean barrier in CuZr was 32% over a doubtful measurement that we had set aside beforehand. No solution energy was checked.", "known_errors": "Sites differ, so in nitrides and carbides a case's mean solution energy has a standard error of about 0.24 eV (34% of its typical size), and its mean barrier one of 0.23 eV (18%). In other hosts those are 0.16 eV (26%) and 0.18 eV (16%). A missed path leaves a barrier too high, and a missed site leaves a solution energy too high and usually its barrier too low. A settling of the glass that no run exposed counts as binding, and leaves a solution energy too low. The later rounds of the search lowered the first round's top by over 0.1 eV in 161 of 791 voids. In 5% of hops the motion across the top is chiefly the host's, so the barrier of the guest's own step may differ. In 15 cases, a search twice as hard from another seed moved 90 solution energies by a mean of 0.24 eV (31% of their mean size): 22 down and 14 up by over 0.1 eV, and at worst by 2.0. It moved 88 barriers by a mean of 0.29 eV (22% of their mean size): 22 down and 24 up by over 0.1 eV, and at worst by 2.5. It moved those 15 cases' mean barriers by a mean of 0.16 eV (12% of their mean size). Going from the one k-point to the mesh moved 1309 barriers of voids and vacancies by a mean of 0.05 eV (5% of their mean size), and a 3×3×3 mesh then moved 16 voids' barriers by a mean of 0.02 eV (1% of their mean size). VASP's r²SCAN, on the same structures, differed from 23 barriers by a mean of 0.005 eV (0.5% of their mean size). The test of a top's order left 13 voids' barriers unchanged, 12 of them in metallic glasses. Three more, in trial cells of nitrides, gave no comparison, as the repeat found a lower start. No larger cell was tried.", "the_host": {"cells": "3 periodic cells with no surface, chosen from four or five for a low energy and no strong Bragg peak, though so small a cell can be partly ordered or demixed. Learned potentials quenched them from the melt (NEP89, under 1 GPa, at about 2 and 8 K/ps). The learned PET-MAD-S 1.6 annealed each briefly and kept whichever of 450 or more local disturbances, swaps of unlike atoms among them, lowered it, and r²SCAN relaxed it to about zero stress. Such a glass can still settle further, and a deposited film can be more porous, less pure or crystalline.", "atoms_in_a_cell": {"Ni": 50, "Ta": 50}, "in_r²SCAN_without_spin": {"density_g_cm3": 13.91, "one_cell's_rough_bulk_modulus_GPa": 230, "states_at_the_Fermi_level_per_eV_and_atom": 0.83, "mean_Bader_charges_e": {"Ni": -0.81, "Ta": 0.81}}}, "over_the_voids": {"solution_energy_eV": {"count": 6, "mean": {"r²SCAN": 0.68, "PBEsol": 0.67, "RPBE": 0.75}, "r²SCAN's_range": [0.07, 1.66], "r²SCAN's_standard_error": 0.22, "methods'_agreement_beyond_0.05_eV": {"on_each_member's_sign": {"agree": 6, "disagree": 0}, "on_each_pair's_order": {"agree": 13, "disagree": 0, "too_close_to_tell": 2}}}, "barrier_eV": {"count": 6, "mean": {"r²SCAN": 1.12, "PBEsol": 1.11, "RPBE": 1.02}, "r²SCAN's_range": [0.82, 1.73], "r²SCAN's_standard_error": 0.14, "methods'_agreement_beyond_0.05_eV": {"on_each_member's_sign": {"agree": 6, "disagree": 0}, "on_each_pair's_order": {"agree": 12, "disagree": 0, "too_close_to_tell": 3}}}, "top_over_the_element_eV": {"count": 6, "mean": {"r²SCAN": 1.8, "PBEsol": 1.78, "RPBE": 1.77}, "r²SCAN's_range": [1.41, 2.48], "r²SCAN's_standard_error": 0.15, "methods'_agreement_beyond_0.05_eV": {"on_each_member's_sign": {"agree": 6, "disagree": 0}, "on_each_pair's_order": {"agree": 13, "disagree": 0, "too_close_to_tell": 2}}}}, "voids": [{"cell": 1, "took_the_site_of_a_host_atom": "Ni", "solution_energy_eV": {"r²SCAN": 0.46, "PBEsol": 0.42, "RPBE": 0.56}, "barrier_eV": {"r²SCAN": 1.11, "PBEsol": 1.18, "RPBE": 1.11}, "top_over_the_element_eV": {"r²SCAN": 1.56, "PBEsol": 1.6, "RPBE": 1.67}, "end_over_start_eV": {"r²SCAN": 0.32, "PBEsol": 0.32, "RPBE": 0.31}, "log10_of_the_hop's_rate_per_s": {"100 °C": {"r²SCAN": -2.1, "PBEsol": -3.0, "RPBE": -2.1, "spread": 0.9}, "400 °C": {"r²SCAN": 4.9, "PBEsol": 4.3, "RPBE": 4.9, "spread": 0.6}}, "in_r²SCAN": {"start's_distance_from_the_void_Å": 1.1, "at_the_start": {"neighbours": {"Ni": {"count": 4, "shortest_Å": 2.34, "mean_Å": 2.5}, "Ta": {"count": 7, "shortest_Å": 2.59, "mean_Å": 2.8}}, "charge_e": -0.42, "volume_Å³": 13.1, "moment_μB": 0.0, "atoms_near": "Ni 1.04 -1.14 -1.75; Ni -2.23 0.32 0.73; Ni 1.05 1.38 -1.62; Ta -0.24 -0.76 2.46; Ta 1.81 1.58 1.00; Ta -1.49 -0.21 -2.17; Ta -1.08 -2.51 -0.47; Ta 1.28 -2.35 1.05; Ni 2.84 -0.03 -0.64; Ta -0.90 2.25 1.62; Ta -1.33 2.51 -1.41; Ni 2.82 -0.48 1.75; Ni 0.82 3.49 -0.32"}, "host_atoms_displaced_over_1_Å_at_the_start": {"Ni": 2}, "rise_in_the_cell's_pressure_on_insertion_GPa": 1.89, "estimated_change_at_a_relaxed_volume_eV": {"solution_energy": -0.07, "barrier": -0.05}, "at_the_top": {"neighbours": {"Ni": {"count": 3, "shortest_Å": 2.22, "mean_Å": 2.38}, "Ta": {"count": 6, "shortest_Å": 2.51, "mean_Å": 2.71}}, "charge_e": -0.43, "volume_Å³": 13.2, "moment_μB": 0.0, "atoms_near": "Ni -1.48 1.54 0.63; Ni 1.63 -0.23 -1.62; Ta 0.59 0.22 2.43; Ta -0.47 -2.27 -1.14; Ni -2.40 -0.48 -0.89; Ta -0.68 0.68 -2.42; Ta 2.01 -1.51 0.87; Ta -2.26 -0.68 1.71; Ni -0.13 -2.30 1.84; Ta 2.08 2.06 0.55; Ni 1.69 2.22 -1.95"}, "moving_most_across_the_top": "the guest", "at_the_end": {"neighbours": {"Ni": {"count": 5, "shortest_Å": 2.29, "mean_Å": 2.45}, "Ta": {"count": 5, "shortest_Å": 2.55, "mean_Å": 2.68}}, "charge_e": -0.35, "volume_Å³": 12.6, "moment_μB": 0.0}, "jump_Å": 2.49, "neighbours_left_behind": 5, "other_atoms_that_moved_over_1_Å": ["Ni 1.6", "Ta 1.5"], "band": [[0.0, 0.0], [0.2, 0.08], [0.6, 0.56], [1.2], [1.5, 0.94], [1.9, 0.8], [2.1, 0.61], [2.3, 0.3], [2.5, 0.18]], "other_bands'_tops_eV": ["0.98", "0.98", "1.52"], "moved_with_spin": false, "rise_in_the_cell's_pressure_from_start_to_top_GPa": 0.56}}, {"cell": 1, "solution_energy_eV": {"r²SCAN": 0.74, "PBEsol": 0.7, "RPBE": 0.83}, "barrier_eV": {"r²SCAN": 0.94, "PBEsol": 0.85, "RPBE": 0.79}, "top_over_the_element_eV": {"r²SCAN": 1.68, "PBEsol": 1.55, "RPBE": 1.62}, "end_over_start_eV": {"r²SCAN": 0.63, "PBEsol": 0.63, "RPBE": 0.55}, "log10_of_the_hop's_rate_per_s": {"100 °C": {"r²SCAN": 0.1, "PBEsol": 1.4, "RPBE": 2.3, "spread": 2.2}, "400 °C": {"r²SCAN": 6.1, "PBEsol": 6.8, "RPBE": 7.2, "spread": 1.1}}, "in_r²SCAN": {"start's_distance_from_the_void_Å": 0.9, "at_the_start": {"neighbours": {"Ni": {"count": 4, "shortest_Å": 2.34, "mean_Å": 2.56}, "Ta": {"count": 7, "shortest_Å": 2.52, "mean_Å": 2.82}}, "charge_e": -0.46, "volume_Å³": 13.7, "moment_μB": 0.0, "atoms_near": "Ni -0.11 -0.41 -2.30; Ni -2.33 0.18 0.62; Ta 0.71 -1.69 1.73; Ta -0.91 1.92 -1.49; Ni 0.07 -2.43 -0.91; Ta 1.30 2.26 0.56; Ta 2.27 -1.18 -1.03; Ta -0.75 1.00 2.52; Ni 2.33 0.10 1.74; Ta -2.36 -2.07 -0.06; Ni -2.58 -0.21 -1.89; Ni -1.72 2.61 0.91; Ta 2.13 1.33 -2.11"}, "host_atoms_displaced_over_1_Å_at_the_start": {"Ni": 1}, "rise_in_the_cell's_pressure_on_insertion_GPa": 1.86, "estimated_change_at_a_relaxed_volume_eV": {"solution_energy": -0.07, "barrier": -0.02}, "at_the_top": {"neighbours": {"Ni": {"count": 4, "shortest_Å": 2.52, "mean_Å": 2.61}, "Ta": {"count": 6, "shortest_Å": 2.52, "mean_Å": 2.7}}, "charge_e": -0.53, "volume_Å³": 14.1, "moment_μB": 0.0, "atoms_near": "Ni 2.33 -0.43 0.85; Ta -0.52 1.28 2.10; Ta 1.63 -0.45 -1.91; Ni -1.74 -1.66 -0.89; Ta 0.59 -2.51 -0.05; Ni -1.11 0.47 -2.36; Ta -2.57 0.64 -0.28; Ni 0.72 -1.09 2.38; Ta -0.20 2.58 -0.92; Ta 1.93 2.28 0.98; Ni -2.95 -1.00 1.51"}, "moving_most_across_the_top": "Ta, 5.3 Å from the guest", "at_the_end": {"neighbours": {"Ni": {"count": 4, "shortest_Å": 2.43, "mean_Å": 2.61}, "Ta": {"count": 6, "shortest_Å": 2.62, "mean_Å": 2.75}}, "charge_e": -0.41, "volume_Å³": 14.0, "moment_μB": 0.0}, "jump_Å": 3.12, "neighbours_left_behind": 6, "other_atoms_that_moved_over_1_Å": ["Ta 2.4", "Ta 2.1", "Ni 1.2"], "band": [[0.0, 0.0], [0.2, 0.08], [0.3, 0.24], [0.6, 0.17], [0.8, 0.16], [1.1, 0.56], [1.6, 0.86], [2.2, 0.88], [2.4, 0.95], [2.7, 0.75], [3.1, 0.56]], "other_bands'_tops_eV": ["1.46", "1.46", "1.61", "0.87 (to no well)", "0.87 (to no well)", "1.92 (unfinished)", "1.92 (unfinished)", "1.96 (unfinished)"], "moved_with_spin": false, "rise_in_the_cell's_pressure_from_start_to_top_GPa": 0.27}}, {"cell": 2, "took_the_site_of_a_host_atom": "Ta", "solution_energy_eV": {"r²SCAN": 0.52, "PBEsol": 0.5, "RPBE": 0.57}, "barrier_eV": {"r²SCAN": 0.89, "PBEsol": 0.87, "RPBE": 0.82}, "top_over_the_element_eV": {"r²SCAN": 1.41, "PBEsol": 1.38, "RPBE": 1.4}, "end_over_start_eV": {"r²SCAN": -0.25, "PBEsol": -0.21, "RPBE": -0.15}, "log10_of_the_hop's_rate_per_s": {"100 °C": {"r²SCAN": 0.9, "PBEsol": 1.1, "RPBE": 1.8, "spread": 0.9}, "400 °C": {"r²SCAN": 6.5, "PBEsol": 6.6, "RPBE": 7.0, "spread": 0.5}}, "in_r²SCAN": {"start's_distance_from_the_void_Å": 1.6, "at_the_start": {"neighbours": {"Ni": {"count": 3, "shortest_Å": 2.59, "mean_Å": 2.7}, "Ta": {"count": 7, "shortest_Å": 2.64, "mean_Å": 2.83}}, "charge_e": -0.35, "volume_Å³": 14.7, "moment_μB": 0.0, "atoms_near": "Ni -0.35 2.46 -0.74; Ta -1.44 -1.75 1.34; Ta 1.62 0.99 -1.86; Ni 2.36 -1.08 -0.77; Ta -2.72 0.62 -0.02; Ta 2.44 0.30 1.33; Ni 1.26 -2.01 1.52; Ta -1.20 0.90 2.52; Ni 1.49 2.48 0.63; Ta -1.51 -1.47 -2.08; Ta 0.60 -2.90 -0.79; Ni 1.00 -1.34 -2.76; Ta -1.94 1.38 -2.39"}, "host_atoms_displaced_over_1_Å_at_the_start": {"Ni": 2, "Ta": 2}, "rise_in_the_cell's_pressure_on_insertion_GPa": 2.28, "estimated_change_at_a_relaxed_volume_eV": {"solution_energy": -0.1, "barrier": -0.02}, "at_the_top": {"neighbours": {"Ni": {"count": 3, "shortest_Å": 2.44, "mean_Å": 2.49}, "Ta": {"count": 7, "shortest_Å": 2.45, "mean_Å": 2.71}}, "charge_e": -0.61, "volume_Å³": 13.8, "moment_μB": 0.0, "atoms_near": "Ni 1.64 1.74 -0.45; Ta -1.58 0.04 1.87; Ni -0.37 1.74 -1.76; Ni -0.88 2.29 0.57; Ta 0.74 -0.39 -2.41; Ta 2.49 -0.52 0.26; Ta -1.21 -2.45 0.27; Ta -2.58 -0.20 -1.00; Ta 1.23 1.37 2.19; Ta 0.76 -1.52 2.49; Ni 1.33 -2.95 0.48"}, "moving_most_across_the_top": "Ta, 2.6 Å from the guest", "at_the_end": {"neighbours": {"Ni": {"count": 6, "shortest_Å": 2.31, "mean_Å": 2.57}, "Ta": {"count": 7, "shortest_Å": 2.64, "mean_Å": 2.98}}, "charge_e": -0.15, "volume_Å³": 13.0, "moment_μB": 0.0}, "jump_Å": 2.95, "neighbours_left_behind": 6, "other_atoms_that_moved_over_1_Å": ["Ni 2.8", "Ta 2.1", "Ni 1.1"], "band": [[0.0, 0.0], [0.3, 0.07], [0.3, 0.27], [1.4, 0.84], [1.6, 0.4], [2.0, 0.37], [2.7, 0.54], [2.9, 0.54], [3.1, 0.73], [3.1, 0.58], [3.0, -0.22]], "other_bands'_tops_eV": ["1.95 (unfinished)", "2.58 (unfinished)", "2.81 (unfinished)"], "moved_with_spin": false, "rise_in_the_cell's_pressure_from_start_to_top_GPa": 0.18}}, {"cell": 2, "took_the_site_of_a_host_atom": "Ni", "solution_energy_eV": {"r²SCAN": 0.07, "PBEsol": 0.1, "RPBE": 0.26}, "barrier_eV": {"r²SCAN": 1.73, "PBEsol": 1.77, "RPBE": 1.54}, "top_over_the_element_eV": {"r²SCAN": 1.79, "PBEsol": 1.87, "RPBE": 1.8}, "end_over_start_eV": {"r²SCAN": -0.08, "PBEsol": -0.08, "RPBE": -0.08}, "log10_of_the_hop's_rate_per_s": {"100 °C": {"r²SCAN": -10.4, "PBEsol": -11.1, "RPBE": -7.9, "spread": 3.2}, "400 °C": {"r²SCAN": 0.2, "PBEsol": -0.1, "RPBE": 1.6, "spread": 1.7}}, "in_r²SCAN": {"start's_distance_from_the_void_Å": 1.7, "at_the_start": {"neighbours": {"Ni": {"count": 4, "shortest_Å": 2.34, "mean_Å": 2.52}, "Ta": {"count": 7, "shortest_Å": 2.7, "mean_Å": 2.83}}, "charge_e": -0.39, "volume_Å³": 13.9, "moment_μB": 0.0, "atoms_near": "Ni -1.41 1.27 -1.37; Ni 1.39 -0.48 1.94; Ni -0.32 2.50 0.15; Ta -0.90 0.79 2.42; Ta 0.81 -2.38 -1.02; Ni 1.53 1.77 1.47; Ta 2.75 -0.34 -0.16; Ta 0.96 0.96 -2.45; Ta -0.53 -2.12 1.92; Ta -2.69 -0.82 0.79; Ta -1.43 -1.12 -2.33"}, "host_atoms_displaced_over_1_Å_at_the_start": {"Ni": 1, "Ta": 1}, "rise_in_the_cell's_pressure_on_insertion_GPa": 1.97, "estimated_change_at_a_relaxed_volume_eV": {"solution_energy": -0.08, "barrier": -0.1}, "at_the_top": {"neighbours": {"Ni": {"count": 4, "shortest_Å": 2.15, "mean_Å": 2.35}, "Ta": {"count": 5, "shortest_Å": 2.6, "mean_Å": 2.88}}, "charge_e": -0.26, "volume_Å³": 13.8, "moment_μB": 0.0, "atoms_near": "Ni -0.74 -1.99 0.34; Ni -0.91 2.06 -0.09; Ni 0.69 1.15 1.88; Ta 0.82 0.05 -2.46; Ni 1.02 -1.31 2.11; Ta 1.74 2.08 -0.39; Ta 2.48 -1.31 0.08; Ta -1.25 -0.30 2.70; Ta -1.64 -1.98 -1.99; Ta -3.19 0.96 0.58; Ni -0.46 2.43 -2.39; Ni -1.66 2.16 2.33"}, "moving_most_across_the_top": "the guest", "at_the_end": {"neighbours": {"Ni": {"count": 5, "shortest_Å": 2.25, "mean_Å": 2.36}, "Ta": {"count": 5, "shortest_Å": 2.64, "mean_Å": 2.8}}, "charge_e": -0.3, "volume_Å³": 12.3, "moment_μB": 0.0}, "jump_Å": 2.24, "neighbours_left_behind": 6, "other_atoms_that_moved_over_1_Å": ["Ni 2.4"], "band": [[0.0, 0.0], [0.1, 0.03], [0.9], [1.6, 1.17], [1.7, 0.93], [1.7, 0.77], [1.7, 1.11], [1.4, 1.41], [1.0, 1.64], [1.8, 0.58], [2.2, -0.06]], "other_bands'_tops_eV": ["1.64", "1.69", "2.16 (unfinished)", "2.17 (unfinished)", "2.17 (unfinished)"], "moved_with_spin": false, "rise_in_the_cell's_pressure_from_start_to_top_GPa": 1.0}}, {"cell": 3, "solution_energy_eV": {"r²SCAN": 0.66, "PBEsol": 0.69, "RPBE": 0.67}, "barrier_eV": {"r²SCAN": 1.22, "PBEsol": 1.17, "RPBE": 1.13}, "top_over_the_element_eV": {"r²SCAN": 1.88, "PBEsol": 1.86, "RPBE": 1.8}, "end_over_start_eV": {"r²SCAN": 1.08, "PBEsol": 1.05}, "log10_of_the_hop's_rate_per_s": {"100 °C": {"r²SCAN": -3.6, "PBEsol": -2.9, "RPBE": -2.4, "spread": 1.2}, "400 °C": {"r²SCAN": 4.0, "PBEsol": 4.4, "RPBE": 4.7, "spread": 0.7}}, "in_r²SCAN": {"start's_distance_from_the_void_Å": 0.8, "at_the_start": {"neighbours": {"Ni": {"count": 6, "shortest_Å": 2.27, "mean_Å": 2.52}, "Ta": {"count": 4, "shortest_Å": 2.53, "mean_Å": 2.63}}, "charge_e": -0.29, "volume_Å³": 12.3, "moment_μB": 0.0, "atoms_near": "Ni -0.89 2.03 -0.52; Ni -0.34 -0.68 -2.21; Ni -1.13 -1.13 1.74; Ta 0.99 0.75 2.21; Ni 1.69 1.90 -0.08; Ta 2.27 -0.59 -1.11; Ta -2.55 -0.69 -0.38; Ta -0.27 -2.67 -0.40; Ni -2.21 1.04 1.33; Ni 1.44 -1.93 1.42; Ni 0.59 1.80 -2.27; Ta -1.89 1.34 -2.70"}, "host_atoms_displaced_over_1_Å_at_the_start": {"Ni": 1}, "rise_in_the_cell's_pressure_on_insertion_GPa": 2.27, "estimated_change_at_a_relaxed_volume_eV": {"solution_energy": -0.1, "barrier": -0.02}, "at_the_top": {"neighbours": {"Ni": {"count": 5, "shortest_Å": 2.2, "mean_Å": 2.46}, "Ta": {"count": 5, "shortest_Å": 2.54, "mean_Å": 2.7}}, "charge_e": -0.32, "volume_Å³": 12.7, "moment_μB": 0.0, "atoms_near": "Ni -0.10 -1.96 1.00; Ni 2.29 -0.35 -0.77; Ta -0.72 2.27 0.90; Ni -1.16 0.03 2.27; Ni 0.66 -1.77 -1.72; Ni -2.53 0.26 0.34; Ta 0.56 0.95 -2.33; Ta -1.80 -1.30 -1.59; Ta 1.30 0.28 2.44; Ta 2.09 1.95 0.24; Ta 2.46 -2.15 1.07; Ni -2.02 2.44 -1.38; Ni 0.34 3.26 -1.37"}, "moving_most_across_the_top": "Ni, 4.8 Å from the guest", "at_the_end": {"neighbours": {"Ni": {"count": 5, "shortest_Å": 2.23, "mean_Å": 2.48}, "Ta": {"count": 5, "shortest_Å": 2.58, "mean_Å": 2.73}}, "charge_e": -0.32, "volume_Å³": 13.0, "moment_μB": 0.0}, "jump_Å": 2.45, "neighbours_left_behind": 5, "other_atoms_that_moved_over_1_Å": ["Ni 1.7", "Ni 1.0"], "band": [[0.0, 0.0], [0.6, 0.23], [1.3, 0.88], [2.0, 1.21], [2.4, 1.28], [2.4, 1.21], [2.5, 1.13]], "other_bands'_tops_eV": ["1.36", "1.43", "1.71", "2.04 (unfinished)"], "proposed_paths_that_gave_no_band": 1, "moved_with_spin": false, "rise_in_the_cell's_pressure_from_start_to_top_GPa": 0.19}}, {"cell": 3, "took_the_site_of_a_host_atom": "Ni", "solution_energy_eV": {"r²SCAN": 1.66, "PBEsol": 1.6, "RPBE": 1.58}, "barrier_eV": {"r²SCAN": 0.82, "PBEsol": 0.82, "RPBE": 0.73}, "top_over_the_element_eV": {"r²SCAN": 2.48, "PBEsol": 2.42, "RPBE": 2.31}, "end_over_start_eV": {"r²SCAN": -0.02, "PBEsol": -0.06, "RPBE": -0.05}, "log10_of_the_hop's_rate_per_s": {"100 °C": {"r²SCAN": 1.8, "PBEsol": 1.8, "RPBE": 3.0, "spread": 1.2}, "400 °C": {"r²SCAN": 7.0, "PBEsol": 7.0, "RPBE": 7.7, "spread": 0.7}}, "in_r²SCAN": {"start's_distance_from_the_void_Å": 1.6, "at_the_start": {"neighbours": {"Ni": {"count": 4, "shortest_Å": 2.3, "mean_Å": 2.4}, "Ta": {"count": 6, "shortest_Å": 2.5, "mean_Å": 2.77}}, "charge_e": -0.36, "volume_Å³": 12.8, "moment_μB": 0.0, "atoms_near": "Ni -0.29 -2.02 1.06; Ni -0.57 0.35 -2.25; Ni 0.75 0.00 2.33; Ta -0.97 1.99 1.16; Ni 1.50 -0.84 -1.83; Ta 1.35 1.80 -1.38; Ta 2.19 -1.38 0.55; Ta -0.84 -2.12 -1.52; Ta -2.73 0.09 -0.47; Ni -1.61 2.29 -1.48; Ta -2.06 -0.75 2.47; Ta 2.02 2.55 1.28; Ni 3.41 0.45 -0.77; Ni -2.60 -2.38 0.54; Ni 1.24 -3.24 -0.93"}, "host_atoms_displaced_over_1_Å_at_the_start": {"Ni": 2}, "rise_in_the_cell's_pressure_on_insertion_GPa": 2.33, "estimated_change_at_a_relaxed_volume_eV": {"solution_energy": -0.11, "barrier": -0.04}, "at_the_top": {"neighbours": {"Ni": {"count": 4, "shortest_Å": 2.23, "mean_Å": 2.44}, "Ta": {"count": 6, "shortest_Å": 2.42, "mean_Å": 2.79}}, "charge_e": -0.32, "volume_Å³": 12.9, "moment_μB": 0.0, "atoms_near": "Ni -1.07 0.12 1.96; Ta 2.15 0.69 -0.87; Ni -0.56 -2.25 0.72; Ni 1.96 -1.55 0.10; Ta -2.43 -0.41 -0.59; Ni 0.28 2.57 -0.34; Ta 0.08 -0.53 -2.72; Ta 0.99 1.67 2.17; Ni -1.47 1.62 -1.96; Ta -2.01 2.10 0.67; Ta 1.27 -1.35 2.47; Ni -1.53 -2.56 -1.54"}, "moving_most_across_the_top": "Ni, 5.8 Å from the guest", "at_the_end": {"neighbours": {"Ni": {"count": 4, "shortest_Å": 2.31, "mean_Å": 2.45}, "Ta": {"count": 6, "shortest_Å": 2.54, "mean_Å": 2.8}}, "charge_e": -0.29, "volume_Å³": 12.8, "moment_μB": 0.0}, "jump_Å": 2.51, "neighbours_left_behind": 5, "other_atoms_that_moved_over_1_Å": ["Ni 1.9", "Ta 1.7", "Ni 1.6", "Ni 1.5", "Ta 1.3"], "band": [[0.0, 0.0], [0.3, 0.33], [0.6, 0.41], [1.1, 0.37], [1.4, 0.28], [1.9, 0.6], [2.5, 0.94], [3.0, 1.0], [3.0, 0.73], [2.9, 0.15], [2.5, -0.06]], "other_bands'_tops_eV": ["1.05", "1.23", "1.21 (unfinished)", "1.37 (unfinished)", "1.56 (unfinished)", "1.69 (unfinished)"], "moved_with_spin": false, "rise_in_the_cell's_pressure_from_start_to_top_GPa": 0.38}}], "run_times": ["a search for paths on the learned potential PET-MAD-S 1.6 (101 atoms): 3,936 s on 16 vCPUs (AMD EPYC).", "r²SCAN relaxations and elastic bands in our DFT code, for a guest in a void, 17 runs (101 atoms): 36 to 155 s each on one H100.", "searches for saddles and their ends with a learned potential, and not DFT, 7 runs (101 atoms): 95 to 190 s each on one shared H100.", "searches for lower electronic states, and single points in r²SCAN, PBEsol and RPBE, in our DFT code, 7 runs (100 to 101 atoms): 60 to 202 s each on one H100.", "a search for paths on the learned potential PET-MAD-S 1.6 (101 atoms): 2,197 s on 4 vCPUs (AMD EPYC).", "r²SCAN relaxation of an element's crystal in our DFT code (2 atoms): 9 s on 8 vCPUs (AMD EPYC).", "PBEsol relaxation of an element's crystal in our DFT code (2 atoms): 6 s on 8 vCPUs (AMD EPYC).", "RPBE relaxation of an element's crystal in our DFT code (2 atoms): 7 s on 8 vCPUs (AMD EPYC).", "searches for lower electronic states, and single points in r²SCAN, PBEsol and RPBE, in our DFT code, 2 runs (100 atoms): 58 to 72 s each on one H200."]}